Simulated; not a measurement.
{"formula": "Ag8Ga6Sn", "space_group": "R-3", "property": "orbital make-up of the electronic states", "method": {"name": "r²SCAN, with Löwdin's projections of the states", "program": "our DFT code", "known_error": "In our tests on 61 crystals, our DFT code and VASP agreed within 0.05 eV on a centre and 1 point on a share nine times in ten, but another choice of orbitals often changes a share by 10 to 60% of itself, and typically moves a centre by 0.1 eV, or by 0.3 for an early metal's d and 0.7 for a metal's p."}, "notes": ["Our DFT code projects the states on free atoms' orbitals, made orthogonal by Löwdin's method, and our own script averages over energy, so counts and shares are approximate.", "A shell's centre is the mean energy of the middle 80% of its filled states, over all its element's atoms, and its marks are the means around their 10% and 90% points. Its count includes its share of the bonds, so a formally empty shell has one too.", "Energies are from the Fermi level, and states are counted down to −12 eV, or −17 for Ga 4s, Ga 4p, Sn 5s and Sn 5p. A shell may have gaps between its marks, so its centre is a mean and needn't be a level. Weight in a distant band can pull a mark far out, and the centre too.", "Densities of states are of both spins, and are converged to about 5%, except beside narrow peaks and in dips. Those at the Fermi level are averaged over about 0.1 eV, so beside a steep edge they take in its tail.", "The rest of the states lies in shells that aren't named, such as most elements' outer s, or in no orbital, as between the atoms. Most metals' empty p shells aren't projected on, so their neighbours' counts and shares take in part of that weight.", "These states are calculated without spin–orbit coupling, which would split Sn 5p.", "The remaining notes are on the crystal's structure and ground state.", "r²SCAN puts grey tin, the reference for Sn, about 0.1 eV per atom too far below white tin, the metal (against the real difference in Mehl et al., arXiv:2010.07168). So a metal's formation energy can be about 0.1 eV too high for each Sn atom, as our fit to measured intermetallics also finds, with a wide scatter. That changes its energy above the hull only where elemental Sn is a competing phase."], "values": {"filled_shells": {"Ag 4d": {"electrons_per_atom": 9.8, "centre_eV": -5.16, "lower_mark_eV": -6.3, "upper_mark_eV": -3.9}, "Ga 4s": {"electrons_per_atom": 1.3, "centre_eV": -6.0, "lower_mark_eV": -9.6, "upper_mark_eV": -1.3}, "Ga 4p": {"electrons_per_atom": 2.2, "centre_eV": -3.65, "lower_mark_eV": -8.0, "upper_mark_eV": -0.5}, "Sn 5s": {"electrons_per_atom": 1.7, "centre_eV": -6.53, "lower_mark_eV": -8.8, "upper_mark_eV": -1.7}, "Sn 5p": {"electrons_per_atom": 2.4, "centre_eV": -2.99, "lower_mark_eV": -6.3, "upper_mark_eV": -0.5}}, "states_at_the_fermi_level_per_eV_per_atom": 0.34, "mean_states_per_eV_per_atom_in_ranges_from_the_fermi_level": {"−1.5 to 0 eV": 0.34, "−0.3 to 0 eV": 0.37, "0 to 0.3 eV": 0.34, "0 to 1.5 eV": 0.32}, "shares_at_the_fermi_level_percent": {"Ga 4p": 48, "Ga 4s": 11, "Ag 4d": 9, "Sn 5p": 8, "Sn 5s": 2, "the rest": 22}, "states_at_the_fermi_level_per_eV_per_atom_of_its_element": {"Ag 4d": 0.054, "Ga 4s": 0.096, "Ga 4p": 0.4, "Sn 5s": 0.093, "Sn 5p": 0.41}}, "structure": {"cell": {"a": 8.182, "c": 14.534}, "sites": [["Ag", "6c", 0, 0, 0.2062], ["Ag", "18f", 0.0117, 0.3244, 0.1291], ["Ga", "18f", -0.0007, 0.1964, 0.6326], ["Sn", "3a", 0, 0, 0]], "relaxed_in": "r²SCAN", "starting_structure": "a calculated one from the Alexandria database"}, "ground_state": {"method": "r²SCAN", "program": "our DFT code", "energy_above_hull_meV_per_atom": 104, "magnetic_order": "none"}, "notes_on_the_results": {"notes": ["Within 1.5 eV of the Fermi level the density of states, per eV and atom and averaged over about 0.1 eV, is highest (0.39) at −0.20 eV. Within 1.5 eV of the Fermi level it is lowest (0.28) at +0.85 eV."]}, "run_times": {"this_property": ["Our DFT code, r²SCAN single point with density of states (15 atoms, 6×6×6 k-mesh, 11×11×11 k-mesh for the density of states): 2.1 min on 16 vCPUs (Intel Xeon)."]}}